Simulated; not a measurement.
{"formula": "Ca3LaZn4", "space_group": "P4/mmm", "property": "orbital make-up of the electronic states", "method": {"name": "r²SCAN, with Löwdin's projections of the states", "program": "our DFT code", "known_error": "In our tests on 61 crystals, our DFT code and VASP agreed within 0.05 eV on a centre and 1 point on a share nine times in ten, but another choice of orbitals often changes a share by 10 to 60% of itself, and typically moves a centre by 0.1 eV, or by 0.3 for an early metal's d and 0.7 for a metal's p."}, "notes": ["Our DFT code projects the states on free atoms' orbitals, made orthogonal by Löwdin's method, and our own script averages over energy, so counts and shares are approximate.", "A shell's centre is the mean energy of the middle 80% of its filled states, over all its element's atoms, and its marks are the means around their 10% and 90% points. Its count includes its share of the bonds, so a formally empty shell has one too.", "In our tests against measurement (in arXiv:1505.05245 and arXiv:2007.11150), r²SCAN put the d states of Zn and Cd 1.6 to 3.2 eV too high.", "Energies are from the Fermi level, and states are counted down to −12 eV, or −17 for La 5d and Zn 3d. A shell may have gaps between its marks, so its centre is a mean and needn't be a level. Weight in a distant band can pull a mark far out, and the centre too.", "Densities of states are of both spins, and are converged to about 5%, except beside narrow peaks and in dips. Those at the Fermi level are averaged over about 0.1 eV, so beside a steep edge they take in its tail.", "The empty d shell of Ca is projected on for the shares, and not for the counts.", "The d shells of Ca and La are wide enough to take in part of the neighbours' states, so their weight in the filled states and at the Fermi level can be too high.", "The f shell of La is empty in the free atom, so its count is mixed in from other states, and its weight in the filled states and at the Fermi level depends much on the projection."], "caution": "Some of these results are doubtful; see the notes after them.", "structure": {"cell": {"a": 3.681, "c": 14.751}, "sites": [["Ca", "1a", 0, 0, 0], ["Ca", "2g", 0, 0, 0.2455], ["La", "1b", 0, 0, 0.5], ["Zn", "2h", 0.5, 0.5, 0.1221], ["Zn", "2h", 0.5, 0.5, 0.369]], "relaxed_in": "r²SCAN", "starting_structure": "a guess, made by putting other elements into a known structure and scaling its cell"}, "values": {"filled_shells": {"La 5d": {"electrons_per_atom": 2.9, "centre_eV": -1.54, "lower_mark_eV": -4.3, "upper_mark_eV": -0.2}, "La 4f": {"electrons_per_atom": 0.2, "centre_eV": -0.88, "lower_mark_eV": -3.8, "upper_mark_eV": -0.1}, "Zn 3d": {"electrons_per_atom": 10.0, "centre_eV": -7.19, "lower_mark_eV": -7.3, "upper_mark_eV": -7.1}}, "states_at_the_fermi_level_per_eV_per_atom": 0.63, "mean_states_per_eV_per_atom_in_ranges_from_the_fermi_level": {"−1.5 to 0 eV": 0.65, "−0.3 to 0 eV": 0.67, "0 to 0.3 eV": 0.68, "0 to 1.5 eV": 0.61}, "shares_at_the_fermi_level_percent": {"Ca 3d": 33, "La 5d": 21, "La 4f": 3, "the rest": 42}, "states_at_the_fermi_level_per_eV_per_atom_of_its_element": {"Ca 3d": 0.57, "La 5d": 1.06, "La 4f": 0.15, "Zn 3d": 0.006}}, "ground_state": {"method": "r²SCAN", "program": "our DFT code", "energy_above_hull_meV_per_atom": 31, "magnetic_order": "ferromagnetic", "kind_of_order_is_decided_in_this_method": false}, "notes_on_the_results": {"notes": ["Within 1.5 eV of the Fermi level the density of states, per eV and atom and averaged over about 0.1 eV, is highest (0.89) at −0.60 eV. Within 1.5 eV of the Fermi level it is lowest (0.35) at the lower end of that range.", "The rest of the states lies in shells that aren't named, such as most elements' outer s, or in no orbital, as between the atoms. At the Fermi level it is so large that the named shells are a poor description. Most metals' empty p shells aren't projected on, so their neighbours' counts and shares take in part of that weight.", "The remaining notes are on the crystal's structure and ground state.", "Another structure of this formula, one from Alexandria in space group P4/mmm too but with its atoms arranged differently, lies 17 meV per atom below the crystal.", "The magnetic order is undecided, since a rougher run with opposed spins, which are slight within the atomic spheres, ended near or below parallel spins and wasn't followed up. DFT often gives a metal weak moments that the real one lacks, so this one's may not be real."]}, "run_times": {"this_property": ["Our DFT code, r²SCAN single point with density of states, 2 runs (8 atoms, 300 k-points, 1,620-point k-mesh for the density of states, spin-polarised): 41 to 60 s each on 16 vCPUs (Intel Xeon).", "Of these, the runs added for the analysis of the shells (methods run: r²SCAN) used 11 vCPU-minutes.", "Of these, the runs added for the analysis of the Fermi level (methods run: r²SCAN) used 16 vCPU-minutes.", "A calculation may also rest on runs that weren't added for it."]}}